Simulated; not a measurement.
{"material": "Fm-3m Ca(100) on Fm-3m NbN(100)", "family": "joints between two conductors", "design": {"substrate": "NbN", "film": "Ca", "fit": 1}, "method": "One abrupt interface between two stoichiometric slabs in vacuum, at 0 K, with the film strained to the substrate. Indices are on the axes of each space group's standard setting. Each crystal was relaxed beforehand in r²SCAN+rVV10 in VASP. The learned potential PET-MAD ranked its faces and endings, and with D3 chose the arrangement, and but for magnetic metals and some other magnets set the film's thinning and inner displacements and each slab's far face, which DFT holds as they are. r²SCAN+rVV10 in our DFT code (PAW, 480 eV, dipole correction) relaxed up to 6 Å on each side of the interface, and the same atoms of each slab alone, for up to three pairs of endings. The values are those of the pair with the highest work of separation less the cost of its two cuts, which is the potential's less what the bare slabs gain in DFT.", "check_against_measurements": {"summary": "The works were compared with published values for 30 pairs. The 6 pairs of solid elements, whose values rest on estimated surface energies, were 0.27 J/m² off (root mean square), but the 24 of a metal on a carbide, nitride or boride, mostly measured as liquid drops and then raised by 28% (the median by which the solid metals' calculated surface energies exceed their liquids' measured surface tensions), were 1.3 J/m² too high on average, and their differences hardly beat predicting none (1.15 against 1.26 J/m²). The work functions of 41 faces, nearly all of elements, were 0.31 eV off, and 0.11 eV too low on average. Works between other compounds, and the distance, are unchecked. About a fifth of the library was added after this comparison: most of its magnets, ordered alloys and semimetals, every crystal of over 24 atoms, and those with Pr, Nd or a noble gas.", "properties": {"work of separation": {"bar": "missed, with an error in a change of 1.18 J/m², against a bar of 0.45 and 1.44 for predicting no change", "least_change_taken_as_resolved": "1.45 J/m²"}, "contact potential": {"bar": "missed, with an error in a change of 0.41 eV, against a bar of 0.30 and 0.82 for predicting no change", "least_change_taken_as_resolved": "0.45 eV"}}}, "warnings": ["Nothing tests how far the two crystals would react in time, or whether this interface could be grown. Other faces, endings or oxygen contents can give very different values."], "substrate": {"formula": "NbN", "space_group": "Fm-3m", "lattice_lengths_A": [4.404, 4.404, 4.404], "face": "(100)", "cells_in_the_ending": 1, "outer_planes_before_relaxing": "NbN, NbN at 2.2 Å", "on_the_relaxed_bare_face": "each element's outermost atom lies at a depth of 0.0 Å for N and 0.4 Å for Nb", "bare_work_function_eV": 3.25}, "film": {"formula": "Ca", "space_group": "Fm-3m", "lattice_lengths_A": [5.555, 5.555, 5.555], "face": "(100)", "cells_in_the_ending": 1, "outer_planes_before_relaxing": "Ca, Ca at 2.8 Å", "note": "The lattice lengths are the unstrained crystal's, and the bare levels the strained film's.", "bare_work_function_eV": 2.85}, "fit": "5 cells of Ca(100) on 8 of NbN(100), with [031] along [001], in 77.6 Å² and 121 atoms; the film is strained by +0.3% and +0.3% in the plane and −0.5% along its normal", "values": {"work_of_separation_J_per_m2": 1.28, "shortest_distance_across_A": 2.39, "contact_potential_eV": -0.4}, "standard_errors": {}, "definitions": {"work_of_separation_J_per_m2": "The energy to part the interface into two relaxed slabs, with the film still strained.", "shortest_distance_across_A": "The shortest distance between an atom of the substrate and one of the film.", "contact_potential_eV": "The film's work function less the substrate's, on the bare faces that join."}, "search": ["the learned potential PET-MAD, with D3's dispersion, relaxed 32 placings, and has a work of separation of 1.17 J/m² for this one", "NbN ends, before relaxing and in one cell of its face, in NbN, NbN at 2.2 Å"], "other_endings": [], "bonding": "shortest distance across 2.39 Å (Ca–N, the film's atom first); contacts within 1.17 times their covalent radii and 0.7 Å of both atoms' shortest: Ca–N 6.4 per nm² at 2.39–2.48 Å, Ca–Nb 2.6 per nm² at 3.11–3.15 Å", "structure": {"cell_A": [[6.229, 6.229, 0.0], [-6.229, 6.229, 0.0], [0.0, 0.0, 38.4]], "symbols": "Nb N Nb N Nb N Nb N Nb N Nb N Nb N Nb N Nb N Nb N Nb N Nb N Nb N Nb N Nb N Nb N Nb N Nb N Nb N Nb N Nb N Nb N Nb N Nb N Nb N Nb N Nb N Nb N Nb N Nb N Nb N Nb N Nb N Nb N Nb N Nb N Nb N Nb N Nb N Nb N Nb N Nb N Nb N Nb N Nb N Nb N Nb N Nb N Ca Ca Ca Ca Ca Ca Ca Ca Ca Ca Ca Ca Ca Ca Ca Ca Ca Ca Ca Ca Ca Ca Ca Ca Ca", "substrate_atoms": 96, "positions_from_the_learned_potential_A": [[-1.55, 4.67, 7.06], [-3.11, 3.12, 6.79], [-3.11, 3.12, 8.99], [-1.56, 4.67, 9.18], [-1.56, 4.67, 11.34], [-3.11, 3.11, 11.34], [3.19, 9.11, 13.45], [-1.48, 4.43, 13.62], [-1.49, 4.46, 15.91], [3.18, 9.14, 15.7], [-3.0, 3.07, 17.96], [-1.38, 4.55, 18.1], [-1.55, 7.79, 7.06], [-3.11, 6.23, 6.79], [-3.11, 6.23, 8.99], [-1.56, 7.79, 9.18], [-1.56, 7.79, 11.34], [-3.11, 6.23, 11.34], [-2.86, 6.16, 13.44], [-1.31, 7.72, 13.61], [-1.35, 7.72, 15.84], [-2.9, 6.15, 15.66], [-2.95, 6.2, 17.84], [-1.35, 7.63, 18.15], [-4.67, 7.79, 7.06], [-6.22, 6.23, 6.79], [0.0, 0.0, 8.99], [1.56, 1.56, 9.18], [-4.67, 7.79, 11.34], [-6.23, 6.23, 11.34], [0.07, 12.23, 13.44], [-4.6, 7.55, 13.62], [-4.6, 7.6, 15.87], [0.08, 12.27, 15.65], [0.1, 12.31, 17.82], [-4.5, 7.63, 18.17], [1.56, 4.67, 7.06], [0.01, 3.12, 6.79], [0.0, 3.12, 8.99], [1.56, 4.67, 9.18], [1.56, 4.67, 11.34], [0.0, 3.11, 11.34], [0.25, 3.06, 13.44], [1.81, 4.61, 13.61], [1.75, 4.64, 15.88], [0.22, 3.07, 15.68], [0.19, 2.88, 17.91], [1.74, 4.45, 18.09], [1.56, 7.79, 7.06], [0.01, 6.23, 6.79], [0.0, 6.23, 8.99], [1.56, 7.79, 9.18], [1.56, 7.79, 11.34], [0.0, 6.23, 11.34], [0.08, 5.98, 13.44], [1.63, 7.55, 13.61], [1.63, 7.58, 15.89], [0.06, 6.02, 15.66], [0.19, 6.08, 17.86], [1.66, 7.7, 18.09], [-4.67, 4.67, 7.06], [0.01, 9.34, 6.79], [0.0, 9.34, 8.99], [-4.67, 4.67, 9.18], [1.56, 10.9, 11.34], [0.0, 9.34, 11.34], [0.27, 9.29, 13.44], [-4.42, 4.61, 13.62], [-4.45, 4.62, 15.9], [0.23, 9.28, 15.67], [0.03, 9.29, 17.82], [-4.56, 4.6, 18.13], [-1.55, 10.9, 7.06], [-3.11, 9.34, 6.79], [3.12, 3.12, 8.99], [4.67, 4.67, 9.18], [-1.56, 10.9, 11.34], [-3.11, 9.34, 11.34], [-3.04, 9.1, 13.44], [-1.48, 10.67, 13.6], [-1.48, 10.73, 15.84], [-3.05, 9.16, 15.65], [-2.87, 9.12, 17.77], [-1.47, 10.79, 18.15], [-1.55, 1.56, 7.06], [3.12, 6.23, 6.79], [3.12, 6.23, 8.99], [-1.56, 1.56, 9.18], [-1.56, 1.56, 11.34], [3.11, 6.23, 11.34], [3.37, 6.18, 13.44], [-1.31, 1.5, 13.62], [-1.35, 1.52, 15.9], [3.34, 6.19, 15.67], [3.2, 6.05, 17.87], [4.77, 7.64, 18.1], [-0.83, 4.61, 31.61], [0.41, 2.12, 28.94], [-0.83, 4.62, 26.19], [0.48, 2.13, 23.44], [-1.23, 4.66, 20.51], [2.9, 3.37, 31.61], [-2.08, 7.11, 28.94], [2.9, 3.37, 26.19], [-2.1, 7.17, 23.27], [2.18, 4.06, 20.45], [4.15, 7.1, 31.61], [-0.84, 10.84, 28.94], [4.15, 7.11, 26.19], [-0.89, 10.81, 23.32], [4.69, 7.37, 20.49], [-4.57, 5.86, 31.61], [-3.33, 3.37, 28.94], [-4.57, 5.86, 26.19], [-3.29, 3.34, 23.49], [-4.63, 5.3, 20.5], [0.41, 8.35, 31.61], [1.65, 5.86, 28.94], [0.41, 8.35, 26.19], [1.63, 5.87, 23.59], [1.19, 7.82, 20.47]], "relaxed_positions_A": [[-1.55, 4.67, 7.06], [-3.11, 3.12, 6.79], [-3.11, 3.12, 8.99], [-1.56, 4.67, 9.18], [-1.56, 4.67, 11.34], [-3.11, 3.11, 11.34], [2.92, 9.32, 13.48], [-1.57, 4.46, 13.55], [-1.49, 4.68, 15.78], [3.11, 9.38, 15.74], [-3.18, 3.02, 17.88], [-1.52, 4.66, 17.98], [-1.55, 7.79, 7.06], [-3.11, 6.23, 6.79], [-3.11, 6.23, 8.99], [-1.56, 7.79, 9.18], [-1.56, 7.79, 11.34], [-3.11, 6.23, 11.34], [-2.89, 6.21, 13.48], [-1.51, 7.92, 13.6], [-1.58, 7.81, 15.84], [-3.12, 6.18, 15.71], [-3.03, 6.4, 17.83], [-1.46, 7.79, 18.22], [-4.67, 7.79, 7.06], [-6.22, 6.23, 6.79], [0.0, 0.0, 8.99], [1.56, 1.56, 9.18], [-4.67, 7.79, 11.34], [-6.23, 6.23, 11.34], [-0.01, 12.61, 13.45], [-4.56, 7.69, 13.62], [-4.65, 7.76, 15.86], [-0.01, 12.51, 15.67], [-0.09, 12.48, 17.77], [-4.65, 7.72, 18.22], [1.56, 4.67, 7.06], [0.01, 3.12, 6.79], [0.0, 3.12, 8.99], [1.56, 4.67, 9.18], [1.56, 4.67, 11.34], [0.0, 3.11, 11.34], [0.03, 2.96, 13.46], [1.53, 4.67, 13.55], [1.48, 4.68, 15.82], [-0.01, 3.08, 15.72], [0.08, 2.97, 17.86], [1.6, 4.59, 18.09], [1.56, 7.79, 7.06], [0.01, 6.23, 6.79], [0.0, 6.23, 8.99], [1.56, 7.79, 9.18], [1.56, 7.79, 11.34], [0.0, 6.23, 11.34], [-0.22, 6.19, 13.48], [1.49, 7.64, 13.63], [1.61, 7.73, 15.89], [-0.02, 6.29, 15.68], [0.12, 6.22, 17.81], [1.5, 7.82, 18.21], [-4.67, 4.67, 7.06], [0.01, 9.34, 6.79], [0.0, 9.34, 8.99], [-4.67, 4.67, 9.18], [1.56, 10.9, 11.34], [0.0, 9.34, 11.34], [0.22, 9.35, 13.48], [-4.65, 4.84, 13.55], [-4.74, 4.66, 15.78], [0.04, 9.25, 15.69], [-0.15, 9.41, 17.79], [-4.68, 4.71, 18.0], [-1.55, 10.9, 7.06], [-3.11, 9.34, 6.79], [3.12, 3.12, 8.99], [4.67, 4.67, 9.18], [-1.56, 10.9, 11.34], [-3.11, 9.34, 11.34], [-3.17, 9.28, 13.46], [-1.54, 10.9, 13.51], [-1.48, 10.88, 15.76], [-3.15, 9.4, 15.67], [-3.05, 9.22, 17.75], [-1.63, 10.91, 18.06], [-1.55, 1.56, 7.06], [3.12, 6.23, 6.79], [3.12, 6.23, 8.99], [-1.56, 1.56, 9.18], [-1.56, 1.56, 11.34], [3.11, 6.23, 11.34], [3.13, 6.3, 13.46], [-1.65, 1.62, 13.64], [-1.59, 1.59, 15.91], [3.15, 6.17, 15.69], [3.1, 6.24, 17.8], [4.64, 7.77, 18.25], [-1.01, 4.73, 31.49], [0.24, 2.24, 28.82], [-1.01, 4.73, 26.07], [0.31, 2.27, 23.38], [-1.38, 4.75, 20.39], [2.73, 3.48, 31.49], [-2.26, 7.22, 28.82], [2.73, 3.48, 26.07], [-2.3, 7.25, 23.21], [2.12, 4.16, 20.44], [3.98, 7.22, 31.49], [-1.01, 10.96, 28.82], [3.97, 7.22, 26.07], [-1.04, 10.9, 23.27], [4.41, 7.47, 20.61], [-4.74, 5.97, 31.49], [-3.5, 3.48, 28.82], [-4.75, 5.98, 26.07], [-3.48, 3.46, 23.39], [-4.77, 5.42, 20.37], [0.24, 8.46, 31.49], [1.48, 5.97, 28.82], [0.24, 8.47, 26.07], [1.47, 6.0, 23.49], [0.69, 7.99, 20.51]], "largest_force_eV_per_A": 0.073}, "run_times": ["structure search with the learned potential PET-MAD and D3 (121 atoms): 200 s on 16 vCPUs (AMD EPYC).", "r²SCAN+rVV10 relaxation of a slab in our DFT code, 4 runs (96 to 121 atoms): 204 to 735 s each on 16 vCPUs (AMD EPYC, Intel Xeon).", "r²SCAN+rVV10 single point of a slab in our DFT code, 2 runs (96 to 121 atoms): 63 to 253 s each on 16 vCPUs (AMD EPYC).", "r²SCAN+rVV10 relaxation of a slab in our DFT code (25 atoms): 28 s on 16 vCPUs (AMD EPYC).", "r²SCAN+rVV10 single point of a slab in our DFT code (25 atoms): 31 s on 16 vCPUs (AMD EPYC)."]}